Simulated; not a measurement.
{"formula": "Mn2RuSn", "space_group": "I-4m2", "property": "surface energy and work function", "of": {"face": "(0 0 1)", "termination": "half a plane of MnSn, with MnRu at 1.95 Å beneath it as cut"}, "method": {"name": "r²SCAN on a slab", "program": "dft", "known_error": "In our r²SCAN tests on four faces of Fe and Ni, work functions were 0.25 to 1.0 eV too low, and Fe's mean surface energy matched measurement; other magnets' are untested."}, "notes": ["The slab was started in the crystal's magnetic order, and no other was tried at the face.", "The surface stress is rough: in our test on one face of a metal, it went from 0.8 to 1.9 N/m with the mesh and the thickness.", "The moments are sizes, for each element's outermost atoms, however deep those lie. Each is within a sphere whose radius is about 0.4 of its atom's shortest bond, so a change in that bond at the face changes the value by that alone.", "The cut leaves half of one plane on each side, and a face that ends in a whole plane can have very different values.", "The cut breaks 25.3 Mn–Sn (2.79 to 2.81 Å), 12.6 Mn–Mn (2.79 Å), 12.6 Mn–Ru (2.79 Å) and 12.6 Ru–Sn (2.79 Å) bonds per nm², for the two new faces together.", "The slab is bare and stoichiometric. A learned potential (PET-OMat) chose its cut and starting positions, from which r²SCAN relaxed it. A reconstruction may have been missed, and no other thickness was tried.", "The values leave out spin–orbit coupling.", "The remaining notes are on the crystal's structure and ground state.", "r²SCAN can give a metal moments that are too large, or that the real one lacks, and can choose the wrong order.", "r²SCAN's large moments on Mn made several metals' volumes over 5% too large in our tests."], "caution": "The crystal's structure or ground state is in some doubt; see the notes after the results.", "structure": {"cell": {"a": 3.977, "c": 7.804}, "sites": [["Mn", "2a", 0, 0, 0], ["Mn", "2c", 0, 0.5, 0.25], ["Ru", "2b", 0, 0, 0.5], ["Sn", "2d", 0, 0.5, 0.75]], "relaxed_in": "r²SCAN", "starting_structure": "a calculated one from the Materials Project", "slab": {"atoms": 32, "thickness_A": 15.6, "surface_cell": {"a": 5.62, "b": 5.62, "gamma": 90.0}}}, "values": {"surface_energy_J_per_m2": 1.76, "work_function_eV": 4.31, "tensile_surface_stress_averaged_over_directions_N_per_m": 1.8, "outer_atoms_move_out_from_slab_middle_A": {"Sn": 0.0, "Mn": -0.36}, "moment_within_spheres_of_topmost_atoms_μB": {"Mn": 3.94}, "their_moment_within_spheres_in_the_crystal_μB": {"Mn": 3.8}}, "ground_state": {"method": "r²SCAN", "program": "dft", "energy_above_hull_meV_per_atom": 0, "magnetic_order": "ferrimagnetic"}, "notes_on_the_results": {"notes": ["Another cut of this face gives 1.66 J/m², as the mean of its two sides.", "The remaining notes are on the crystal's structure and ground state.", "The crystal's relaxation began in space group F-43m with 4 atoms in the primitive cell, and didn't keep that symmetry.", "Its opposed Mn moments are equal, as in an antiferromagnet, and it counts as ferrimagnetic only because no symmetry relates their sites.", "Against the structure on which the magnetic orders were first compared, the lowest one's relaxation strains the crystal by up to 21.2%."]}, "run_times": {"this_property": ["The learned potential PET-OMat, first guess at the structure, which DFT may not use (16 atoms): 9 s on 4 vCPUs (AMD EPYC).", "The learned potential PET-OMat, screening and relaxations of candidate slabs, 3 runs (at most 96 atoms): from 52 s (1 face) to 2.6 min (11 faces) on 16 vCPUs (AMD EPYC), summing to 4.5 min.", "r²SCAN relaxation in a fixed cell, 5 runs (spin-polarised, cell with vacuum): from 85 s (32 atoms, 49 k-points, 4 steps) to 11 min (64 atoms, 20 k-points, 6 steps) on 16 vCPUs (AMD EPYC), summing to 28 min.", "r²SCAN single point, 9 runs (spin-polarised): from 47 s (16 atoms, 900 k-points) to 6.0 min (64 atoms, 42 k-points, cell with vacuum) on 16 vCPUs (AMD EPYC), summing to 23 min.", "Together these used 15 vCPU-hours.", "These runs were for 5 cuts of its faces together."]}}